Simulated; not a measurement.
{"formula": "FrCmTe4", "space_group": "P4/nbm", "property": "relaxed structure and formation energy", "method": {"name": "r²SCAN+rVV10", "program": "dft", "known_error": "On compounds of Pa to Cm in our tests, with or without rVV10, it missed over 50 measured formation enthalpies by 0.07 to 0.08 eV per atom and 147 volumes by 2.2% on average."}, "notes": ["DFT took every step of the relaxation. No distortion of lower symmetry was looked for, except any that an order of spins or orbitals brings, so the crystal may be unstable against one.", "The values with spin–orbit coupling rest on a further run, with no atom moved and the spins started along c. All the others leave it out. With Pa to Cm we haven't tested the coupling's effect on the formation energy against measurement, and it can differ much between functionals and between programs.", "The hull is built from a list of measured and predicted phases of these elements, in the same method. Most of those were relaxed by a learned potential and then loosely by DFT, which in a few left the potential's cell as it was.", "The density takes Cm's mass number as 247.", "Our list of phases has no other structure of this formula, so none was compared.", "Nearly all the compounds of Cm and Fr from which the hull is built are copies of like elements' compounds, so a missing competing phase is likelier than usual.", "Francium and curium have no stable isotopes, so this crystal is radioactive.", "Its gap is called direct or indirect in the zone of the magnetic cell, which is twice as large as the crystal's primitive cell and folds its bands.", "Without spin–orbit coupling, a narrow gap in r²SCAN+rVV10 of a compound of Sb, Te, Hg or Tl can be too wide as well as too narrow.", "r²SCAN+rVV10 can choose the wrong magnetic order, or give one to a crystal that really has none."], "caution": "Some of these results are doubtful; see the notes after them.", "structure": {"origin_choice": 2, "cell": {"a": 6.912, "c": 9.616}, "sites": [["Fr", "2a", 0.25, 0.25, 0], ["Cm", "2b", 0.25, 0.25, 0.5], ["Te", "8m", 0.1069, 0.8931, 0.3075]], "relaxed_in": "r²SCAN+rVV10", "before_relaxation": {"source": "a guess, made by putting other elements into another crystal's structure, with its cell estimated from like compounds, by learned potentials and a fit to DFT's volumes", "space_group": "P4/nbm", "origin_choice": 2, "cell": {"a": 7.029, "c": 9.578}, "sites": [["Fr", "2a", 0.25, 0.25, 0], ["Cm", "2b", 0.25, 0.25, 0.5], ["Te", "8m", 0.1058, 0.8942, 0.3059]]}}, "values": {"formation_energy_eV_per_atom": -1.066, "energy_above_hull_meV_per_atom": 0, "band_gap_eV": 0.55, "gap_is_direct": false, "least_direct_gap_eV": 0.73, "density_g_per_cm3": 7.09, "volume_Å3_per_atom": 38.29, "magnetic_order": "antiferromagnetic", "kind_of_order_is_decided_in_this_method": true, "net_moment_μB_per_formula_unit": 0.0, "formation_energy_with_spin_orbit_eV_per_atom": -1.05, "band_gap_with_spin_orbit_eV": 0.46, "dimensions_of_bonding": 3, "is_polar": false, "nearest_neighbours_Å": {"Te–Te": 2.8, "Cm–Te": 3.24, "Fr–Te": 3.98}, "neighbours": {"Fr": "8 Te at 3.98 Å", "Cm": "8 Te at 3.24 Å [CmTe₈ square antiprism]", "Te": "1 Te at 2.80 Å, 2 Cm at 3.24 Å and 2 Fr at 3.98 Å"}, "lowest_mixture_of_other_formulas": [{"formula": "CmTe3", "space_group": "Cmcm", "share_of_atoms": 0.381, "formation_energy_eV_per_atom": -1.043, "structure_is_by_analogy": true}, {"formula": "Fr2Te5", "space_group": "Cmcm", "share_of_atoms": 0.333, "formation_energy_eV_per_atom": -0.648, "structure_is_by_analogy": true}, {"formula": "FrCmTe2", "space_group": "P6_3/mmc", "share_of_atoms": 0.286, "formation_energy_eV_per_atom": -1.543, "structure_is_by_analogy": true}], "energy_above_that_mixture_meV_per_atom": -11}, "notes_on_the_results": {"notes": ["Through its 8 Te, Cm shares edges with 4 Cm. That count leaves out Fr.", "The formation energy is relative to bcc Fr (a calculated form, as the solid has never been made), antiferromagnetic distorted double hcp Cm and trigonal Te.", "The relaxed crystal is itself among the listed phases, one built by analogy with a form of CsGdTe₄.", "Spin–orbit coupling changes the gap by at most a third, and on average narrows the direct gaps by under a third of the least one, so the bands are taken not to be inverted by it. Its band edges weren't searched for again with spin–orbit coupling, so its gap with that may be too wide."]}, "run_times": {"relaxation_and_ground_state": ["r²SCAN+rVV10 single point, 6 runs (12 atoms, spin-polarised): from 58 s (36 k-points, light settings) to 1.8 min (36 k-points) on 4 vCPUs (Intel Xeon), summing to 8.6 min.", "r²SCAN+rVV10 single point, 7 runs (spin-polarised): from 25 s to 83 s (both of those: 24 atoms, 18 k-points, light settings) on 16 vCPUs (Intel Xeon), summing to 6.6 min.", "r²SCAN+rVV10 relaxation, 3 runs (spin-polarised): from 49 s (12 atoms, 96 k-points, 2 steps) to 7.4 min (24 atoms, 48 k-points, 4 steps) on 16 vCPUs (Intel Xeon), summing to 10 min.", "r²SCAN+rVV10 single point with band energies, 3 runs (24 atoms, spin-polarised): from 43 s (3×3×3 k-mesh, bands at 11 k-points) to 3.1 min (48 k-points, bands at 35 k-points) on 16 vCPUs, summing to 5.5 min.", "r²SCAN+rVV10+SOC single point with band energies (24 atoms, 3×3×3 k-mesh, bands at 11 k-points): 20 min on 16 vCPUs (Intel Xeon).", "Together these used 12 vCPU-hours."]}}